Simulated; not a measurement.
{"formula": "LuTiF6", "space_group": "Immm", "property": "refractive index and optical absorption", "method": {"name": "r²SCAN+U by independent particles, moved to HSE06's gap, without excitons, local fields, phonons or spin–orbit coupling", "program": "dft", "known_error": "We have no test on magnets, and in our tests on 54 other crystals with direct gaps over 1.2 eV, it missed the refractive index measured below the gap by 3% on average."}, "notes": ["In a magnet one shift for all transitions is crude, and those within an ion's own shell, which colour many such crystals, are missing.", "Spin–orbit coupling, which is left out, may change the gap and this spectrum.", "r²SCAN puts lutetium's filled 4f level too high, so it may form the valence top here or mix into it, where a real crystal's doesn't.", "The onsets share the error of HSE06's gap. In our tests on 44 magnetic insulators of 3d metals, HSE06 missed the measured gap, mostly an edge of absorption, by 0.7 eV on average, and was usually too wide.", "Coordinates of k are in the reciprocal axes of the conventional cell.", "The remaining notes are on the crystal's structure and ground state.", "In our tests on five chlorides and bromides, the gap in r²SCAN with a U was up to 1.5 eV too narrow. We have tested no fluoride, whose gap may be several eV too narrow.", "r²SCAN+U can choose the wrong magnetic order, or give one to a crystal that really has none.", "A U can give moments to a compound with one d electron that really has none, as it does the metal SrVO₃, and VO₂, whose ions really pair.", "With a U, an order of the d orbitals can distort a crystal far more than it really does."], "caution": "The crystal's structure or ground state is in some doubt; see the notes after the results.", "values": {"refractive_index_at_long_wavelengths": 1.43, "electronic_permittivity": 2.05, "refractive_index_at_589_nm": 1.44, "birefringence_at_long_wavelengths": 0.003, "birefringence_at_589_nm": 0.002, "abbe_number": 59, "onset_of_direct_absorption_at_1_per_μm_eV": 3.36, "onset_above_band_gap_eV": 0.24, "onset_of_direct_absorption_at_10_per_μm_eV": 7.01, "direct_absorption_at_589_nm_per_μm": 0, "efficiency_of_an_ideal_solar_cell_0.5_μm_thick_by_direct_absorption_percent": 0.5}, "structure": {"cell": {"a": 5.725, "b": 5.872, "c": 8.235}, "sites": [["Lu", "2a", 0, 0, 0], ["Ti", "2c", 0.5, 0.5, 0], ["F", "4i", 0, 0, 0.2574], ["F", "8n", 0.2632, 0.2575, 0]], "relaxed_in": "r²SCAN+U (U = 1.4 eV on Ti)", "starting_structure": "a calculated one, made by putting other elements into a structure from the Materials Project or the Crystallography Open Database and relaxing it with the learned potential PET-OMat"}, "ground_state": {"method": "r²SCAN+U", "program": "dft", "energy_above_hull_meV_per_atom": 42, "magnetic_order": "ferromagnetic", "kind_of_order_is_decided_in_this_method": false}, "notes_on_the_results": {"notes": ["Every transition is moved up by 1.29 eV, which makes the least direct gap 3.15 eV, as in HSE06. The band gap in HSE06 is 3.12 eV, and without phonons nothing is absorbed between the two.", "The transition across r²SCAN+U's least direct gap, at the zone-boundary point k = (0, 0, 1), is forbidden or nearly so: its Kane energy 2|p|²/m is under 0.01 eV. No transition at that point up to 3.0 eV higher has a mean Kane energy of 1 eV.", "The polarisations' onsets lie close together: their spread, from where one reaches 1 per μm to where all do, is 0.02 eV.", "Up to 10 eV, the mean ε₂, smoothed by 0.1 eV, has peaks of 0.56 at 7.1 eV and 1.5 at 9.5 eV.", "Sunlight (AM1.5G) offers 1.3 mA/cm² above the band gap of 3.12 eV, of which a film 500 nm thick on a mirror, with no reflection at its front, absorbs 0.2. With only the radiative loss of a perfect absorber with that gap, a film's efficiency would be 0.5%.", "The remaining notes are on the crystal's structure and ground state.", "The crystal's relaxation began in space group Fm-3m with 8 atoms in the primitive cell, and didn't keep that symmetry.", "The magnetic order is undecided, since the lowest states are too close to rank with confidence.", "The gap depends on the order: in r²SCAN+U and on the same k-points, another state, with opposed spins and no net moment, has a gap that is 0.06 eV wider."]}, "run_times": {"this_property": ["HSE06 single point with band energies (8 atoms, 48 k-points, bands at 3 k-points, spin-polarised): 8 s on 16 vCPUs (AMD EPYC).", "r²SCAN+U single point with independent-particle optics (8 atoms, 300 k-points, 150-point k-mesh for the optics, 79 bands, k·p interpolation between the k-points, spin-polarised): 97 s on 4 vCPUs (Intel Xeon).", "r²SCAN+U single point with independent-particle optics (8 atoms, 300 k-points, 1 k-point for the optics, 23 empty bands, spin-polarised): 68 s on 4 vCPUs (Intel Xeon).", "Together these used 13 vCPU-minutes."]}}